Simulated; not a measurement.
{"formula": "Mg2Cr2O7", "space_group": "P-1", "property": "Bader charges", "method": {"name": "r²SCAN+U (U = 1 eV on Cr), with Bader's analysis of the density", "program": "our DFT code", "known_error": "In our tests on over 100 crystals, our DFT code's and VASP's mean charges of an element differed by 0.01 e in the median, and by about 0.3 e at most, in perchlorates, where our DFT code's match a calculation with all the electrons."}, "notes": ["Sites are numbered by element in the order of the structure's list, and are given only where an element's atoms differ by 0.05 e or more.", "A Bader charge is not an oxidation state: in a salt it's usually smaller, and in an alloy it also counts how the atoms share the space.", "Our own script averages the atoms' charges, and gives any maximum of the density on a bond between two like atoms of a non-metal or metalloid to those atoms.", "The remaining notes are on the crystal's structure and ground state.", "r²SCAN+U can choose the wrong magnetic order, or give one to a crystal that really has none."], "caution": "The crystal's structure or ground state is in some doubt; see the notes after the results.", "values": {"mean_charges_e": {"Mg": 1.77, "Cr": 2.13, "O": -1.11}, "charges_of_unlike_sites_e": {"Cr1": 2.02, "Cr2": 2.23, "O1": -1.28, "O2": -1.2, "O3": -1.12, "O4": -1.1, "O5": -1.26, "O6": -0.83, "O7": -1.0}, "mean_basin_volumes_Å3": {"Mg": 4.8, "Cr": 7.3, "O": 15.2}}, "structure": {"cell": {"a": 4.9, "b": 5.409, "c": 10.525, "alpha": 103.39, "beta": 101.01, "gamma": 97.87}, "sites": [["Mg", "2i", 0.0089, 0.2836, 0.0814], ["Mg", "2i", 0.0768, 0.2927, 0.588], ["Cr", "2i", 0.3403, 0.3202, 0.8789], ["Cr", "2i", 0.4654, 0.1408, 0.3544], ["O", "2i", 0.1149, 0.4623, 0.7774], ["O", "2i", 0.1725, 0.0724, 0.9269], ["O", "2i", 0.2089, 0.064, 0.4316], ["O", "2i", 0.2678, 0.6325, 0.5418], ["O", "2i", 0.2874, 0.5657, 0.0378], ["O", "2i", 0.3408, 0.2512, 0.2331], ["O", "2i", 0.4098, 0.1219, 0.7049]], "relaxed_in": "r²SCAN+U (U = 1 eV on Cr)", "starting_structure": "a guess, made by putting other elements into another crystal's structure, and relaxing or resizing it with learned potentials"}, "ground_state": {"method": "r²SCAN+U", "program": "our DFT code", "energy_above_hull_meV_per_atom": 47, "magnetic_order": "ferromagnetic", "kind_of_order_is_decided_in_this_method": false}, "notes_on_the_results": {"notes": ["The remaining notes are on the crystal's structure and ground state.", "The magnetic order is undecided, since the lowest states are too close to rank with confidence.", "The gap depends on the order: in r²SCAN+U and on the same k-points, another state, with opposed spins and no net moment, has a gap that is 0.06 eV wider.", "In our tests on oxides of tetravalent or pentavalent Cr, so narrow a gap in r²SCAN with a U was typically a quarter of HSE06's. So it may be several times too narrow, though the only one that we could set against measurement was too wide."]}, "run_times": {"this_property": ["Our DFT code, r²SCAN+U single point with Bader charges (22 atoms, 168 k-points, spin-polarised): 65 s on 16 vCPUs (AMD EPYC)."]}}